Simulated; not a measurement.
{"formula": "CaCu4Al8", "space_group": "I4/mmm", "property": "surface energy and work function", "of": {"face": "(1 0 0)", "terminations": ["Al, with Al at 0.60 Å and 4 Cu at 0.86 Å beneath it as cut", "CaAl4, with Al at 1.33 Å beneath it as cut"]}, "method": {"name": "r²SCAN on a slab", "program": "dft", "known_error": "In our r²SCAN tests, work functions were 0.2 eV too low on average and up to 0.7 (37 faces of 16 crystals), and five elements' mean surface energies within 21% of measurement; compounds' are untested."}, "notes": ["The surface stress is rough: in our test on one face of a metal, it went from 0.8 to 1.9 N/m with the mesh and the thickness.", "The cut breaks 24.6 Al–Al (2.66 to 3.17 Å), 17.9 Cu–Al (2.55 to 2.68 Å), 8.9 Ca–Cu (3.35 Å) and 6.7 Ca–Al (3.06 to 3.20 Å) bonds per nm², for the two new faces together.", "The slab's two sides differ, so its energy and stress are their means, and any pair of numbers is in the order of the terminations.", "The slab is bare and stoichiometric. A learned potential (PET-OMat) chose its cut and starting positions, from which r²SCAN relaxed it, with its middle held. A reconstruction may have been missed, and no other thickness was tried."], "values": {"mean_surface_energy_J_per_m2": 1.08, "work_function_eV": [4.3, 3.95], "mean_tensile_surface_stress_averaged_over_directions_N_per_m": 2.0, "outer_atoms_move_out_from_slab_middle_A": [{"Al": -0.15}, {"Ca": 0.16, "Al": {"least": -0.03, "greatest": 0.09}}]}, "structure": {"cell": {"a": 8.775, "c": 5.097}, "sites": [["Ca", "2a", 0, 0, 0], ["Cu", "8f", 0.25, 0.25, 0.25], ["Al", "8i", 0.3482, 0, 0], ["Al", "8j", 0.2794, 0.5, 0]], "relaxed_in": "r²SCAN", "starting_structure": "a calculated one from the Materials Project", "slab": {"atoms": 39, "thickness_A": 13.2, "surface_cell": {"a": 5.1, "b": 8.78, "gamma": 90.0}}}, "ground_state": {"method": "r²SCAN", "program": "dft", "energy_above_hull_meV_per_atom": 0, "magnetic_order": "none"}, "run_times": {"this_property": ["The learned potential PET-OMat, first guess at the structure, which DFT may not use (13 atoms): 8 s on 4 vCPUs (AMD EPYC).", "The learned potential PET-OMat, screening and relaxations of candidate slabs, 3 runs (at most 112 atoms): from 50 s (1 face) to 3.4 min (12 faces) on 16 vCPUs (AMD EPYC), summing to 5.4 min.", "r²SCAN relaxation in a fixed cell, 2 runs (cell with vacuum, 4 steps): 64 s (39 atoms, 40 k-points) and 3.4 min (26 atoms, 64 k-points) on 4 vCPUs.", "r²SCAN relaxation in a fixed cell (39 atoms, 36 k-points, cell with vacuum, 5 steps): 45 s on 16 vCPUs (AMD EPYC).", "r²SCAN single point, 6 runs: from 73 s (13 atoms, 11×11×11 k-mesh) to 4.4 min (39 atoms, 77 k-points, cell with vacuum) on 4 vCPUs (Intel Xeon), summing to 15 min.", "r²SCAN relaxation in a fixed cell, 2 runs (cell with vacuum): 70 s (52 atoms, 24 k-points, 4 steps) and 3.5 min (78 atoms, 18 k-points, 5 steps) on 16 vCPUs (Intel Xeon).", "r²SCAN single point, 4 runs: from 23 s (26 atoms, 605 k-points) to 2.4 min (78 atoms, 45 k-points, cell with vacuum) on 16 vCPUs, summing to 5.6 min.", "Together these used 5.7 vCPU-hours.", "These runs were for 5 cuts of its faces together."]}}